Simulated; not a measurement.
{"formula": "Li3P11", "space_group": "Cm", "property": "refractive index and optical absorption", "method": {"name": "r²SCAN by independent particles, moved to HSE06's gap, without excitons, local fields, phonons or spin–orbit coupling", "program": "dft", "known_error": "In our tests on 54 crystals with direct gaps over 1.2 eV, it missed the refractive index measured below the gap by 3% on average, while Abbe numbers were about a quarter too high, and absorption near the edge was often only half the measured."}, "notes": ["The onsets share the error of HSE06's gap. In our tests on 150 semiconductors to which it gave 1 to 4 eV, HSE06 missed the measured gap by 0.3 eV on average, and was up to about 1 eV too narrow in ionic ones.", "Coordinates of k are in the reciprocal axes of the conventional cell.", "The remaining notes are on the crystal's structure and ground state.", "The gap in r²SCAN is typically 20 to 30% too narrow, by our tests."], "values": {"refractive_index_at_long_wavelengths": 2.72, "electronic_permittivity": 7.4, "refractive_index_at_589_nm": 3.03, "refractive_index_at_589_nm_by_polarisation": {"perpendicular to the ab plane": 2.87, "along a": 3.04, "along b": 3.16}, "birefringence_at_long_wavelengths": 0.135, "birefringence_at_589_nm": 0.294, "abbe_number": null, "onset_of_direct_absorption_at_1_per_μm_eV": 2.25, "onset_above_band_gap_eV": 0.45, "onset_of_direct_absorption_at_10_per_μm_eV": 2.86, "direct_absorption_at_589_nm_per_μm": 0, "efficiency_of_an_ideal_solar_cell_0.5_μm_thick_by_direct_absorption_percent": 13.2}, "structure": {"cell": {"a": 13.093, "b": 7.502, "c": 6.77, "beta": 119.1}, "sites": [["Li", "2a", 0, 0, 0], ["Li", "2a", 0.294, 0, 0.0249], ["Li", "2a", 0.5876, 0, 0.8131], ["P", "2a", 0.0853, 0, 0.7222], ["P", "2a", 0.4963, 0, 0.0639], ["P", "2a", 0.8104, 0, 0.0473], ["P", "4b", 0.0232, 0.245, 0.5309], ["P", "4b", 0.0839, 0.2707, 0.2735], ["P", "4b", 0.2674, 0.3493, 0.4995], ["P", "4b", 0.3363, 0.2762, 0.2709]], "relaxed_in": "r²SCAN", "starting_structure": "a calculated one from the Open Quantum Materials Database"}, "ground_state": {"method": "r²SCAN", "program": "dft", "energy_above_hull_meV_per_atom": 0, "magnetic_order": "none"}, "notes_on_the_results": {"notes": ["Every transition is moved up by 0.50 eV, which makes the least direct gap 2.19 eV, as in HSE06. The band gap in HSE06 is 1.80 eV, and without phonons nothing is absorbed between the two.", "The transition across r²SCAN's least direct gap, at a point near k = (0.31, 0, −0.23), is weak: its Kane energy 2|p|²/m is 0.19 eV, as a mean over polarisations. The first transition at that point whose mean Kane energy is 1 eV or more lies 1.69 eV higher.", "Some polarisation reaches 1 per μm at 2.19 eV, and at 2.49 eV all of them do, a spread of 0.30 eV. The first polarisation lies along b and the last at 45° from c, 90° apart.", "Up to 9 eV, the mean ε₂, smoothed by 0.1 eV, has a peak of 12 at 5.8 eV.", "The mean index rises by 0.2938 from 656 to 486 nm, for an Abbe number of 6.9, which doesn't count, since the crystal absorbs at or near those wavelengths.", "Sunlight (AM1.5G) offers 19.7 mA/cm² above the band gap of 1.80 eV, of which a film 500 nm thick on a mirror, with no reflection at its front, absorbs 9.7 by direct transitions. With only the radiative loss of a perfect absorber with that gap, a film's efficiency would be 13.2%. With so indirect a gap a real film also absorbs with a phonon's help, as silicon does, and could be far more efficient."]}, "run_times": {"this_property": ["HSE06 single point with band energies (14 atoms, 48 k-points, bands at 3 k-points): 34 s on 16 vCPUs (Intel Xeon).", "r²SCAN single point with independent-particle optics (14 atoms, 60 k-points, 88 bands, k·p interpolation between the k-points): 64 s on 4 vCPUs (Intel Xeon).", "r²SCAN single point with independent-particle optics (14 atoms, 60 k-points, 1 k-point for the optics, 23 empty bands): 32 s on 4 vCPUs (Intel Xeon).", "Together these used 15 vCPU-minutes."]}}